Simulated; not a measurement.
{"formula": "Sr2In3Ge2", "space_group": "C2/m", "property": "relaxed structure and formation energy", "method": {"name": "r²SCAN", "program": "dft", "known_error": "On alloys and other crystals with few anions or none in our tests, it missed measured formation enthalpies by 0.05 eV per atom and volumes by 1.5% on average. Its competing phases and elements may have used any of our builds. Put on one zero, their energies agreed within 0.13 meV per atom in nine of ten, but about one magnetic run in fifty ended in another state."}, "notes": ["A learned potential took the relaxation's first steps, and DFT finished it. No distortion of lower symmetry was looked for, except any that an order of spins or orbitals brings, so the crystal may be unstable against one.", "The hull is built from a list of measured and predicted phases of these elements, in the same method. Most of those were relaxed by a learned potential and then loosely by DFT, which in a few left the potential's cell as it was.", "The states at the Fermi level are averaged over about 0.1 eV.", "A label such as In1 counts that element's sites, in the structure's order.", "The formation energy is relative to fcc Sr (ferromagnetic in r²SCAN, unlike the real metal; the moments lower that metal by about 8 meV per Sr atom), tetragonal In and diamond Ge.", "Our list of phases has no other structure of this formula, so none was compared."], "values": {"formation_energy_eV_per_atom": -0.448, "energy_above_hull_meV_per_atom": 88, "cohesive_energy_eV_per_atom": 3.1, "band_gap_eV": 0.0, "states_at_fermi_level_per_eV_per_atom": 0.43, "unenhanced_sommerfeld_coefficient_mJ_per_K2_per_mol_of_atoms": 1.0, "density_g_per_cm3": 5.85, "volume_Å3_per_atom": 26.95, "magnetic_order": "none", "dimensions_of_bonding": 3, "is_polar": false, "nearest_neighbours_Å": {"Ge–Ge": 2.5, "In–Ge": 2.96, "Sr–Ge": 3.21}, "neighbours": {"Sr": "5 Ge (1 at 3.21, 2 at 3.26 and 2 at 3.35 Å) and 7 In at 3.46 to 3.90 Å", "In1": "2 Ge at 3.10 Å, 6 In (4 at 3.38 and 2 at 3.51 Å) and 4 Sr at 3.46 Å", "In2": "2 Ge at 2.96 Å, 5 In (2 at 3.23, 2 at 3.38 and 1 at 3.51 Å) and 5 Sr at 3.54 to 3.90 Å", "Ge": "1 Ge at 2.50 Å, 3 In (2 at 2.96 and 1 at 3.10 Å) and 5 Sr (1 at 3.21, 2 at 3.26 and 2 at 3.35 Å)"}, "lowest_mixture_of_other_formulas": [{"formula": "SrIn2", "space_group": "P6_3/mmc", "share_of_atoms": 0.429, "formation_energy_eV_per_atom": -0.621, "structure_is_from": "the Materials Project"}, {"formula": "SrIn2Ge2", "space_group": "P-3m1", "share_of_atoms": 0.357, "formation_energy_eV_per_atom": -0.412, "structure_is_by_analogy": true}, {"formula": "SrGe2", "space_group": "P-3m1", "share_of_atoms": 0.214, "formation_energy_eV_per_atom": -0.572, "structure_is_from": "the Materials Project"}], "energy_above_that_mixture_meV_per_atom": 88}, "structure": {"cell": {"a": 11.289, "b": 4.558, "c": 7.456, "beta": 100.38}, "sites": [["Sr", "4i", 0.376, 0, 0.6696], ["In", "2a", 0, 0, 0], ["In", "4i", 0.3138, 0, 0.1374], ["Ge", "4i", 0.0877, 0, 0.6291]], "relaxed_in": "r²SCAN", "before_relaxation": {"source": "a calculated one from the Alexandria database", "space_group": "C2/m", "cell": {"a": 11.411, "b": 4.617, "c": 7.437, "beta": 99.78}, "sites": [["Sr", "4i", 0.3762, 0, 0.6682], ["In", "2a", 0, 0, 0], ["In", "4i", 0.3133, 0, 0.1346], ["Ge", "4i", 0.0887, 0, 0.6286]]}}, "notes_on_the_results": {"notes": ["No moments survive from a start with parallel spins."]}, "run_times": {"relaxation_and_ground_state": ["The learned potential PET-MAD, first guess at the structure, which DFT may not use (7 atoms): 12 s on 4 vCPUs (AMD EPYC).", "r²SCAN single point, 3 runs (7 atoms): from 10 s (192 k-points, light settings) to 17 s (192 k-points, spin-polarised, light settings) on 4 vCPUs (AMD EPYC), summing to 38 s.", "r²SCAN single point (7 atoms, 576 k-points): 10 s on 16 vCPUs (AMD EPYC).", "r²SCAN relaxation, 2 runs (7 atoms): 14 s (200 k-points, 9 steps) and 21 s (576 k-points, 6 steps) on 16 vCPUs (AMD EPYC).", "r²SCAN single point with band energies (7 atoms, 288 k-points, bands at 353 k-points): 8 s on 16 vCPUs (AMD EPYC).", "Together these used 17 vCPU-minutes."]}}